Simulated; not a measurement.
{"property": "XPS core-level shifts at a defect", "host": "rhombohedral LaAlO₃", "formula": "LaAlO3", "space_group": "R-3c", "defect": "Sr on a site of La next to an interstitial H", "symbol": "Sr_La–H_i(0)", "charge": 0, "series": ["Core-level shifts of Sr in rhombohedral LaAlO₃", "Core-level shifts of the host's atoms around a guest on a site of La next to an interstitial H in rhombohedral LaAlO₃"], "method": "Every value is calculated by DFT, and not measured, in the plane-wave PAW program VASP 6.6.1. The cell has 160 sites, on a lattice from r²SCAN in our DFT code, with one mean-value k-point, a cutoff of 410 eV and the PAW files Al_GW, H, La, O and Sr_sv. The start is the lowest state of this charge in an earlier search of many sites, shapes and spins, in r²SCAN and HSE06. Its relaxation is in the meta-GGA r²SCAN, as a closed shell. That state's bonds, charges and core levels are used to choose at most three atoms, within 5.5 Å of the defect. On that structure, r²SCAN, the screened hybrid HSE06 and the GGA PBEsol give each one's binding energy as the difference of two total energies (ΔSCF), without and with a whole core hole. Its electron leaves the cell, the valence electrons relax, and the atoms and the other core electrons are held. The hole has no spin, and there is no spin–orbit coupling. Such an energy holds a constant of the PAW file, so only its shift is given, from a reference in the same supercell. Our own code aligns each cell with the perfect one by its far atoms' core levels, and takes out the potential of a charged defect's images, as Kumagai and Oba's point charges (Phys. Rev. B 89, 195205) in the crystal's calculated static permittivity. Bader charges are from critic2, with the smooth valence density summed in the whole density's basins, so they can differ from all-electron ones. The warm-ups start from neutral atoms' density, which in a charged cell draws a harmless warning from VASP's mixer (BRMIX).", "definitions": "A positive shift is to a higher binding energy. It's that between two peaks of one sample, with one Fermi level, in the limit of few defects. A defect that moves the Fermi level also moves all the peaks together, which isn't counted. A charged defect's own potential is counted, with no screening by free carriers or by a nearby defect of the other sign. The initial-state part is from the Kohn–Sham core level in the ground state, and the screening part is the rest, which is negative where the electrons screen the hole better than at the reference. The final state is the one that an SCF with a closed shell reached, and there are no satellites, widths or intensities. Few atoms lie beside a dilute defect, so a shift doesn't show that its peak could be seen. A small v is a vacancy.", "lab_check": "This method missed its lab check, whose mark was a mean miss of 25%. On 36 shifts of a host's atom with one or two known bonds changed, r²SCAN's mean miss was 0.63 eV, or 56% of the measured shifts' mean size (59% in HSE06 and 52% in PBEsol). Of the 34 that were measured at 0.3 eV or more, it gave 33 the right sign and 1 almost no shift, but it gave the smaller shift of Si–H in silicon the wrong sign. All are lines of O, C, Si, Ge or As, so no metal's line was checked, and none was measured at a lone defect in a bulk crystal. They are of the same bond at a surface, at an interface or in a film, where its strain, screening and charge differ. Our shift was too large in 13 of the 14 where our defect was charged (mostly O–H), and too small in 15 of the 22 where it was neutral. On 6 shifts between two forms of a guest, mostly in heavily doped or implanted samples, r²SCAN's mean miss was 2.55 eV (89%), with every sign right. Most of that miss is from two shifts in SiO₂ between forms of opposite charge, which it made about 2.5 times too large.", "known_error": "In our tests in r²SCAN, a cell about twice as large moved 35 shifts at 16 charged defects by a mean 0.02 eV (1.5% of their mean size) and at most 0.08, and 12 shifts at 6 neutral ones by a mean 0.04 eV (6%) and at most 0.15, at a deep defect in silicon. A cutoff of 600 eV with harder PAW files for the light elements moved 20 shifts by a mean 0.01 eV (0.7%). Like atoms' core levels in the perfect cells differ by up to 0.04 eV, and mostly by under 0.01, so a shift of under 0.1 eV means little. Searching 61 defects again, with three times the random moves, found a lower state at 7 of their 183 stable charges (4%).", "notes": ["A list of an atom's neighbours stops at twelve or fourteen, and may skip mere contacts, so more atoms can lie within its range of lengths.", "H has no core level.", "In our tests on a few gas molecules, the frozen core of this PAW file for Al put two Al 2p shifts a mean 0.15 eV (12%) off all-electron ΔSCF's in PySCF."], "lines": [{"line": "Sr 3d", "atom": "Sr1", "which": "the defect's own Sr", "neighbours_in_r²SCAN": "1 H at 2.27 Å, 12 O at 2.53 to 2.97 Å and 1 Al at 3.13 Å", "Bader_charge_in_r²SCAN_e": 1.59, "against": "the line of Sr_La(-1) in the same crystal", "shift_eV": {"r²SCAN": 0.12, "HSE06": 0.13, "PBEsol": 0.12}, "agreement_between_methods": "The three methods agree on the sign. They span 0.01 eV, or 8% of their mean size.", "parts_in_r²SCAN_eV": {"initial_state": 0.15, "screening": -0.03}, "alignment_and_images_included_in_r²SCAN_eV": 0.13, "reference_sites_in_r²SCAN": [{"neighbours": "12 O at 2.58 to 2.87 Å and 2 Al at 3.27 Å", "Bader_charge_e": 1.61}]}, {"line": "O 1s", "atom": "O3", "which": "an O that is bonded to H, and is on or near a site of its own, 1.0 Å from the nearest part of the defect", "neighbours_in_r²SCAN": "1 H at 0.99 Å, 2 Al at 1.96 to 2.06 Å, 3 La at 2.56 to 2.96 Å and 1 Sr at 2.87 Å", "Bader_charge_in_r²SCAN_e": -1.49, "against": "the line of O in the perfect crystal", "shift_eV": {"r²SCAN": 2.35, "HSE06": 2.34, "PBEsol": 2.14}, "agreement_between_methods": "The three methods agree on the sign. They span 0.21 eV, or 9% of their mean size.", "parts_in_r²SCAN_eV": {"initial_state": 1.78, "screening": 0.57}, "alignment_and_images_included_in_r²SCAN_eV": -0.1, "reference_sites_in_r²SCAN": [{"neighbours": "2 Al at 1.90 Å and 4 La at 2.52 to 2.85 Å", "Bader_charge_e": -1.55}]}, {"line": "Al 2p", "atom": "Al5", "which": "of the Al at and around the defect, the one with the largest initial-state shift, which is on or near a site of its own, 2.0 Å from the nearest part of the defect", "neighbours_in_r²SCAN": "6 O at 1.81 to 2.06 Å", "Bader_charge_in_r²SCAN_e": 2.51, "against": "the line of Al in the perfect crystal", "shift_eV": {"r²SCAN": 0.24, "HSE06": 0.24, "PBEsol": 0.22}, "agreement_between_methods": "The three methods agree on the sign. They span 0.02 eV, or 9% of their mean size.", "parts_in_r²SCAN_eV": {"initial_state": 0.24, "screening": 0.0}, "alignment_and_images_included_in_r²SCAN_eV": -0.1, "reference_sites_in_r²SCAN": [{"neighbours": "6 O at 1.90 Å", "Bader_charge_e": 2.52}]}], "structure_in_r²SCAN": {"shape": "One Sr lies on a 12-fold site of La, with 1 H at 2.27 Å and 11 O at 2.53 to 2.94 Å. One H lies between the sites, with 1 O at 0.99 Å. Those two atoms are 2.27 Å apart.", "largest_force_eV_per_Å": 0.03, "triplet_above_the_closed_shell_at_this_structure_and_k_point_eV": 4.59, "nearest_and_most_shifted_atoms": {"columns": "atom, x, y and z (Å from the defect's middle), Bader charge (e), and initial-state shift (eV; Al 2p, La 3d, O 1s and Sr 3d) from its own site in the perfect crystal, or for one of the defect's own atoms from its reference", "rows": ["Sr1 -1.095 -0.025 0.298 +1.59 +0.15", "H2 1.095 0.025 -0.298 +0.60 –", "O3 1.771 -0.116 0.404 -1.49 +1.78", "O4 0.443 -0.648 -1.739 -1.56 +0.14", "Al5 1.807 -1.703 -0.910 +2.51 +0.24", "O6 0.494 2.206 0.122 -1.57 -0.10", "Al7 1.759 1.590 1.375 +2.52 +0.11", "La8 1.797 1.598 -2.012 +2.14 -0.01", "O9 -0.897 -1.514 2.340 -1.57 -0.18", "O10 -2.262 2.234 0.209 -1.57 -0.16", "O11 -3.656 -0.126 0.388 -1.56 -0.06", "O12 -2.321 -0.692 -1.930 -1.57 -0.12", "O13 3.080 -0.678 -1.879 -1.56 +0.01", "O14 0.508 -2.518 0.200 -1.56 -0.02", "O15 -2.233 -2.451 0.147 -1.56 -0.05", "O16 -2.312 0.828 2.545 -1.56 -0.03", "La17 1.732 -1.618 2.478 +2.16 +0.15", "O18 1.759 -3.034 -2.138 -1.57 +0.15"]}, "references": {"Sr_La(-1)": "One Sr lies on a 12-fold site of La, with 12 O at 2.58 to 2.87 Å."}, "primitive_cell_Å": ["-2.6844 1.5498 4.3704", "-2.6844 -1.5498 -4.3704", "0.0000 -3.0997 4.3704"], "supercell_matrix": [[-1, 1, -1], [-1, 1, 3], [3, 1, -1]], "nearest_image_Å": 13.1}, "run_times": ["r²SCAN relaxation in VASP, with core levels and a triplet's single point, 2 runs (160 to 161 atoms): 1,478 to 2,722 s each on 16 vCPUs (AMD EPYC, Intel Xeon).", "r²SCAN relaxation of the perfect cell in VASP, with core levels (160 atoms): 335 s on 16 vCPUs (Intel Xeon).", "r²SCAN single point in VASP, and its Bader charges in critic2, 3 runs (160 to 161 atoms): 338 to 527 s each on 16 vCPUs (AMD EPYC, Intel Xeon).", "r²SCAN single points without a core hole and with each, in VASP, from a semilocal warm-up, 4 runs (160 to 161 atoms): 584 to 1,597 s each on 16 vCPUs (AMD EPYC, Intel Xeon).", "HSE06 single point without a core hole, in VASP, from a semilocal warm-up, 3 runs (160 to 161 atoms): 1,914 to 2,042 s each on 16 vCPUs (AMD EPYC, Intel Xeon).", "HSE06 single point with a core hole, in VASP, from a semilocal warm-up, 6 runs (160 to 161 atoms): 1,308 to 2,814 s each on 16 vCPUs (AMD EPYC, Intel Xeon).", "PBEsol single points without a core hole and with each, in VASP, from a semilocal warm-up, 4 runs (160 to 161 atoms): 439 to 984 s each on 16 vCPUs (AMD EPYC, Intel Xeon).", "PBEsol single point without a core hole, in VASP, from a semilocal warm-up (160 atoms): 353 s on 16 vCPUs (AMD EPYC)."]}